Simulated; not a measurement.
{"formula": "TlCo2PaO6", "space_group": "Cmcm", "property": "electric field gradients and quadrupole couplings", "method": {"name": "r²SCAN+U (U = 2.3 eV on Co)", "program": "dft", "known_error": "In our tests on 74 crystals, none a known magnet or with a U, 83 quadrupole couplings lay typically 10% from the measured ones, but small ones can be far off, and in four salts with nearly degenerate d orbitals Fe's Mössbauer splittings were mostly 1.6 to 3 times too large."}, "notes": ["The gradients are for atoms at rest. Vzz is the tensor's principal value of largest size. A coupling is the size of eQVzz/h, for the isotope's tabulated quadrupole moment Q (Stone, IAEA, INDC(NDS)-0833, 2021). A site's number counts its element's sites in the structure's order.", "Spin–orbit coupling is left out, which can move the gradients at and beside Tl and Pa. In our tests it moved some heavy elements' by next to nothing, and Bi's in Bi₂Se₃ by over half.", "We haven't compared a gradient at Tl with measurement, so the known error doesn't cover it.", "The gradients are those of the magnetic state, whose order, uneven filling of the orbitals or slight distortion can give a site a gradient or an asymmetry that the structure's symmetry forbids. Where it makes a site's atoms differ, the largest is given. An NQR line leaves out the hyperfine field of that order, which would split it.", "The remaining notes are on the crystal's structure and ground state.", "Few compounds of Pa have been made, so a missing competing phase is likelier than usual.", "In our tests on oxides, the gap in r²SCAN with a U missed measured ones by 0.5 eV on average, and was about as often too wide as too narrow.", "With spin–orbit coupling a gap in r²SCAN+U is usually too narrow, so it needn't be nearer the real one than the gap without.", "r²SCAN+U can choose the wrong magnetic order, or give one to a crystal that really has none."], "caution": "Some of these results are doubtful; see the notes after them.", "values": {"sites": {"Tl": {"Vzz_1e21_V_per_m2": 13.7, "asymmetry": 0.14}, "Co": {"Vzz_1e21_V_per_m2": 7.32, "asymmetry": 0.86, "Vzz_axis": "at 26° to its shortest bond (to O)", "isotope": "59Co", "quadrupole_coupling_size_MHz": 74.3, "highest_NQR_line_MHz": 14.7}, "Pa": {"Vzz_1e21_V_per_m2": null}, "O1": {"Vzz_1e21_V_per_m2": -2.98, "asymmetry": 0.37, "isotope": "17O", "quadrupole_coupling_size_MHz": 1.84, "highest_NQR_line_MHz": 0.539}, "O2": {"Vzz_1e21_V_per_m2": 2.72, "asymmetry": 0.11, "isotope": "17O", "quadrupole_coupling_size_MHz": 1.68, "highest_NQR_line_MHz": 0.504}, "O3": {"Vzz_1e21_V_per_m2": 2.67, "asymmetry": 0.4, "isotope": "17O", "quadrupole_coupling_size_MHz": 1.65, "highest_NQR_line_MHz": 0.482}}}, "structure": {"cell": {"a": 8.289, "b": 12.104, "c": 6.965}, "sites": [["Tl", "4c", 0, 0.1345, 0.25], ["Co", "8g", 0.169, 0.3883, 0.25], ["Pa", "4c", 0, 0.6585, 0.25], ["O", "8f", 0, 0.3486, 0.0663], ["O", "8g", 0.1815, 0.784, 0.25], ["O", "8g", 0.1914, 0.5349, 0.25]], "relaxed_in": "r²SCAN+U (U = 2.3 eV on Co)", "starting_structure": "a calculated one from the Alexandria database"}, "ground_state": {"method": "r²SCAN+U", "program": "dft", "energy_above_hull_meV_per_atom": 190, "magnetic_order": "antiferromagnetic"}, "notes_on_the_results": {"notes": ["In 10²¹ V/m², Vzz comes out as +3.37 (asymmetry 0.65) at Pa. That isn't given as a value, since the f shell may be partly filled, and this calculation can't be relied on for which of its orbitals are filled.", "By Löwdin's projections, Co's d orbitals hold 6.96 electrons, and dxy + dx²−y² − (dxz + dyz)/2 − dz² is +0.58, with z along the axis of Vzz. These counts move charge from anions to cations, so they compare only between sites with like neighbours, and to about 0.03 electron. A positive imbalance makes Vzz more positive, but uneven p orbitals, which aren't counted, often outweigh it.", "Where the asymmetry is near 1, Vzz's sign and axis say little.", "The remaining notes are on the crystal's structure and ground state.", "The crystal's relaxation began in space group C2/c with 20 atoms in the primitive cell, and ended within 0.03 Å of the higher symmetry of space group Cmcm.", "The electrons with a U may settle in several states, and this is the lowest that a search found in this cell.", "The ground state's band edges weren't searched for again with spin–orbit coupling, so its gap with that may be too wide."]}, "run_times": {"this_property": ["r²SCAN+U single point with electric field gradients (40 atoms, 96 k-points, spin-polarised): 90 s on 16 vCPUs (AMD EPYC).", "r²SCAN+U single point (40 atoms, 96 k-points, spin-polarised): 2.9 min on 16 vCPUs (AMD EPYC).", "Together these used 71 vCPU-minutes."]}}